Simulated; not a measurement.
{"formula": "Ho2Zn(SO4)2(TeO3)2", "space_group": "P-1", "property": "relaxed structure and formation energy", "method": {"name": "r²SCAN", "program": "our DFT code", "known_error": "On compounds of trivalent lanthanides with 4f in the core in our tests, it missed measured volumes by 1.5% and five formation enthalpies by 0.1 eV per atom on average. Its competing phases and elements may have used any of our builds. Put on one zero, their energies agreed within 0.13 meV per atom in nine of ten, but about one magnetic run in fifty ended in another state."}, "notes": ["A learned potential took the relaxation's first steps, and DFT finished it. No distortion of lower symmetry was looked for, except any that an order of spins or orbitals brings, so the crystal may be unstable against one.", "The values with spin–orbit coupling rest on a further run, with no atom moved. All the others leave it out.", "The hull is built from a list of measured and predicted phases of these elements, in the same method. Most of those were relaxed by a learned potential and then loosely by DFT, which in a few left the potential's cell as it was.", "A label such as O1 counts that element's sites, in the structure's order.", "Our list of phases has no other structure of this formula, so none was compared.", "Ho is calculated as trivalent, with its 4f electrons held in the core, so their moment and levels are left out. Its PAW file is pslibrary's, regenerated with an added f projector that was set by agreement with VASP.", "Holding 4f in the core leaves false steps in formation energy from one lanthanide to the next. In our tests against measurement, and relative to La₂O₃, the sesquioxides in plain r²SCAN are bound too weakly by 0.4 eV for each Pr, 0.25 for Nd and 0.1 for Sm, and too strongly by up to 0.1 for Tb to Er and 0.2 for Tm. Gd's and Lu's, with 4f in the valence, are 0.15 and 0.2 too weak on that scale. The steps are smaller in alloys. The energy above the hull mostly cancels these steps. A frozen 4f shell overstates the lanthanides' contraction. In our r²SCAN tests against measured cells, insulators' volumes were typically 2% too large with Pr or Nd and 1 to 2% too small with Dy to Tm, against 0.5% too large with Y, La or Lu.", "The gap in r²SCAN is usually too narrow, but the 4f levels that are left out, above all Pr's and Tb's, can really lie inside a wide gap, and make the real one narrower still.", "Its values with spin–orbit coupling are our DFT code's without it, plus the changes that VASP finds in r²SCAN, since our DFT code can't add it with our PAW files that hold 4f electrons in the core."], "structure": {"cell": {"a": 5.232, "b": 7.776, "c": 8.055, "alpha": 64.27, "beta": 73.24, "gamma": 85.44}, "sites": [["Ho", "2i", 0.0775, 0.2518, 0.5177], ["Zn", "1a", 0, 0, 0], ["Te", "2i", 0.4847, 0.7255, 0.1625], ["S", "2i", 0.2408, 0.7538, 0.7483], ["O", "2i", 0.1092, 0.5913, 0.751], ["O", "2i", 0.1336, 0.77, 0.9304], ["O", "2i", 0.1785, 0.9249, 0.5865], ["O", "2i", 0.2479, 0.5593, 0.3958], ["O", "2i", 0.2487, 0.923, 0.1686], ["O", "2i", 0.2783, 0.1943, 0.7459], ["O", "2i", 0.4686, 0.2672, 0.2871]], "relaxed_in": "r²SCAN", "before_relaxation": {"source": "a calculated one from the Materials Project", "space_group": "P-1", "cell": {"a": 5.282, "b": 7.896, "c": 8.155, "alpha": 63.94, "beta": 73.38, "gamma": 85.29}, "sites": [["Ho", "2i", 0.0807, 0.2533, 0.5158], ["Zn", "1a", 0, 0, 0], ["Te", "2i", 0.4846, 0.7268, 0.1629], ["S", "2i", 0.2405, 0.7542, 0.7494], ["O", "2i", 0.1113, 0.5927, 0.7509], ["O", "2i", 0.1321, 0.7685, 0.9314], ["O", "2i", 0.1777, 0.9252, 0.588], ["O", "2i", 0.2466, 0.5602, 0.3957], ["O", "2i", 0.2486, 0.9238, 0.1686], ["O", "2i", 0.276, 0.1948, 0.7457], ["O", "2i", 0.4696, 0.2674, 0.284]]}}, "values": {"formation_energy_eV_per_atom": -2.091, "energy_above_hull_meV_per_atom": 0, "band_gap_eV": 4.59, "gap_is_direct": false, "least_direct_gap_eV": 4.82, "density_g_per_cm3": 5.52, "volume_Å3_per_atom": 13.44, "magnetic_order_without_4f_moments": "none", "formation_energy_with_spin_orbit_eV_per_atom": -2.083, "band_gap_with_spin_orbit_eV": 4.54, "least_direct_gap_with_spin_orbit_eV": 4.78, "dimensions_of_bonding": 3, "is_polar": false, "nearest_neighbours_Å": {"S–O": 1.47, "Te–O": 1.88, "Zn–O": 2.02, "Ho–O": 2.24}, "neighbours": {"Ho": "8 O at 2.24 to 2.52 Å", "Zn": "6 O (2 at 2.02, 2 at 2.11 and 2 at 2.13 Å) [ZnO₆ octahedron, angles 84 to 96°]", "Te": "3 O (2 at 1.88 and 1 at 1.90 Å) [TeO₃ trigonal pyramid]", "S": "4 O (2 at 1.47, 1 at 1.48 and 1 at 1.50 Å)", "O1 and O7": "1 S at 1.47 to 1.48 Å and 1 Ho at 2.30 to 2.42 Å", "O2": "1 S at 1.47 Å and 1 Zn at 2.11 Å (S–O–Zn 134°)", "O3": "1 S at 1.50 Å and 2 Ho at 2.40 and 2.52 Å", "O4": "1 Te at 1.88 Å and 2 Ho at 2.30 and 2.31 Å", "O5 and O6": "1 Te at 1.88 to 1.90 Å, 1 Zn at 2.02 to 2.13 Å and 1 Ho at 2.24 to 2.46 Å"}, "shortest_distances_of_other_pairs_Å": {"Ho–Zn": 3.42, "Ho–Ho": 3.78}, "lowest_mixture_of_other_formulas": [{"formula": "Ho4(Te4O10)(SO4)4", "space_group": "P-1", "share_of_atoms": 0.905, "formation_energy_eV_per_atom": -2.118, "structure_is_by_analogy": true}, {"formula": "ZnO", "space_group": "P6_3mc", "share_of_atoms": 0.095, "formation_energy_eV_per_atom": -1.636, "structure_is_from": "the Materials Project"}], "energy_above_that_mixture_meV_per_atom": -19}, "notes_on_the_results": {"notes": ["Through its 8 O, Ho shares edges with 2 Ho, 1 Zn, 1 Te and 1 S, and corners with 2 Te and 2 S. Through its 6 O, Zn shares edges with 2 Ho, and corners with 4 Te and 2 S. Through its 3 O, Te shares an edge with 1 Ho, and corners with 2 Ho and 2 Zn. Through its 4 O, S shares an edge with 1 Ho, and corners with 2 Ho and 1 Zn.", "The formation energy is relative to hcp Ho (taken without spin, though weak 5d moments would lower that metal by about 20 meV per atom in r²SCAN with 4f frozen), hcp Zn, trigonal Te, orthorhombic S₈ and O₂ molecules.", "The relaxed crystal is itself among the listed phases, one from the Materials Project, and the Materials Project or the COD lists a sample in its space group.", "No moments survive from a start with parallel spins.", "The band gap is indirect, from the zone-boundary point k = (0, 0, 0.5) to the zone-boundary point k = (0.5, −0.5, 0). The least direct gap lies at a point near k = (0.17, 0.2, 0.42). Here k is in the reciprocal axes of the conventional cell.", "In VASP's r²SCAN, the gap with spin–orbit coupling is 4.54 eV, against 4.58 eV without it."]}, "run_times": {"relaxation_and_ground_state": ["The learned potential PET-OMat, first guess at the structure, which DFT may not use (21 atoms): 13 s on 4 vCPUs (Intel Xeon).", "Our DFT code, r²SCAN single point, 2 runs (21 atoms): 8 s (45 k-points, spin-polarised) and 18 s (160 k-points) on 16 vCPUs (AMD EPYC).", "Our DFT code, r²SCAN relaxation (21 atoms, 45 k-points, 7 steps): 14 s on 16 vCPUs (AMD EPYC).", "Our DFT code, r²SCAN single point with band energies, 2 runs (21 atoms, 45 k-points): 11 s (bands at 44 k-points) and 13 s (bands at 149 k-points) on 16 vCPUs (AMD EPYC)."]}}